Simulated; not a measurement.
{"formula": "Ca2MnNi2", "space_group": "C2/m", "property": "magnetic ground state among collinear orders", "method": {"name": "r²SCAN", "program": "dft", "known_error": "On metals of V to Ni other than oxides and halides in our tests, it told rightly whether a magnet has a net moment or is an antiferromagnet in 82 of 96, made strong magnets' net moments 14% too large on average, and gave moments to 13 of 22 that have no magnetic order. Its competing phases and elements may have used any of our builds. Put on one zero, their energies agreed within 0.13 meV per atom in nine of ten, but about one magnetic run in fifty ended in another state."}, "notes": ["The moments are spins alone, and a site's is that within a sphere whose radius is about 0.4 of its atom's shortest bond.", "A label such as Ca2 counts that element's sites, in the structure's order.", "Plain r²SCAN's moments in the antiferromagnetic metals that we tested were about right where the measured ones are large, but 1 to 2 μB too high where those are about 2 μB or less. Plain r²SCAN also gives moments, small or large, to many metals that have no magnetic order."], "caution": "Some of these results are doubtful; see the notes after them.", "values": {"magnetic_order": "antiferromagnetic", "kind_of_order_is_decided_in_this_method": true, "net_moment_μB_per_formula_unit": 0.0, "site_moments_μB": {"Ca2": [0.07, -0.07], "Ca1": [0.03, -0.03], "Mn": [3.82, -3.82], "Ni1": [0.42, -0.42]}, "list_of_orders": [{"order": "the ground state's order (spins opposed in half of the Mn–Mn pairs at 4.05 Å, none at 5.38 Å and 1/4 at 5.62 Å)", "energy_meV_per_magnetic_atom": -8.4}, {"order": "parallel spins", "energy_meV_per_magnetic_atom": 0}, {"order": "spins opposed in none of the Mn–Mn pairs at 4.05 Å, all at 5.38 Å and half at 5.62 Å", "energy_meV_per_magnetic_atom": 7.8}, {"order": "spins opposed in none of the Mn–Mn pairs at 4.05 Å, none at 5.38 Å and all at 5.62 Å", "energy_meV_per_magnetic_atom": 15.1}, {"order": "spins opposed in all of the Mn–Mn pairs at 4.05 Å, none at 5.38 Å and half at 5.62 Å", "energy_meV_per_magnetic_atom": 15.6}]}, "structure": {"cell": {"a": 9.867, "b": 5.378, "c": 8.154, "beta": 114.51}, "sites": [["Ca", "4i", 0.1954, 0, 0.3521], ["Ca", "4i", 0.2003, 0, 0.8454], ["Mn", "4i", 0.4959, 0, 0.2379], ["Ni", "4g", 0, 0.2231, 0], ["Ni", "4h", 0, 0.2621, 0.5]], "relaxed_in": "r²SCAN", "starting_structure": "a calculated one from the Alexandria database"}, "ground_state": {"method": "r²SCAN", "program": "dft", "energy_above_hull_meV_per_atom": 92}, "notes_on_the_results": {"notes": ["By their coarse meshes of k-points, the list's energies can be several meV off.", "The crystal's relaxation began in space group Immm with 5 atoms in the primitive cell, and didn't keep that symmetry.", "Spins are parallel out to 3.91 Å, and opposed in all of the Mn–Mn pairs at 4.24 Å and in none at 5.38 Å. The spins form (001) layers 3.5 to 3.9 Å apart, two up and two down.", "This is the lowest state found from seven collinear starts. The list's distances and energies, per Mn, are from rougher runs with fewer k-points, on the structure relaxed from parallel spins. With the two compared states relaxed and with the full k-points, this state lies 18.4 meV per Mn below parallel spins. The list leaves out further states, from +24 up.", "By our own fit to the orders' energies, the couplings compete. So a non-collinear order, which this search leaves out, may be lower.", "This order ends lower than in the list, after a relaxation that shifts atoms by up to 0.17 Å."]}}